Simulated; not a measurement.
{"formula": "Bi2ZnPdO6", "space_group": "R3", "property": "elastic stiffness", "method": {"name": "r²SCAN, from the stresses under strains of about 1% with the atoms relaxed, at 0 K", "program": "dft", "known_error": "In our tests of r²SCAN on semiconductors and insulators without moments, the bulk modulus was typically 6% from the measured one (167 crystals), and the shear modulus 4%, mostly too high (57)."}, "notes": ["The constants are the independent ones, in Voigt's notation, with x along a and y in the plane of a and b.", "The first three moduli are a polycrystal's, as Hill's means of Reuss's and Voigt's bounds, and they give the sound speeds and the Debye temperature. The hydrostatic bulk modulus is a single crystal's, in the limit of zero pressure. The minimum conductivity is Cahill's estimate of what vibrations alone would carry in the same solid fully disordered, at high temperature, and isn't the crystal's.", "An elastically stable crystal can still have unstable vibrations.", "The values leave out spin–orbit coupling.", "The remaining notes are on the crystal's structure and ground state.", "The gap of an oxide of Zn, Cd, In or tetravalent Sn in r²SCAN is often half the real one."], "structure": {"cell": {"a": 5.636, "c": 13.799}, "sites": [["Bi", "3a", 0, 0, 0], ["Bi", "3a", 0, 0, 0.4944], ["Zn", "3a", 0, 0, 0.226], ["Pd", "3a", 0, 0, 0.7133], ["O", "9b", 0.0989, 0.3493, 0.7865], ["O", "9b", 0.103, 0.7406, 0.2877]], "relaxed_in": "r²SCAN", "starting_structure": "a calculated one from the Alexandria database"}, "values": {"bulk_modulus_GPa": 116, "shear_modulus_GPa": 37.2, "young_modulus_GPa": 101, "poisson_ratio": 0.35, "elastically_stable": true, "elastic_constants_GPa": {"C11": 206, "C12": 135, "C13": 68.9, "C33": 137, "C44": 39.5, "C14": 14.0, "C15": 7.9}, "density_g_per_cm3": 9.0, "hydrostatic_bulk_modulus_GPa": 110, "bulk_modulus_bounds_GPa": [110, 122], "shear_modulus_bounds_GPa": [33.1, 41.3], "universal_anisotropy_index": 1.3, "bulk_over_shear_modulus": 3.11, "young_moduli_along_x_y_z_GPa": [95.0, 95.0, 109], "linear_compressibilities_along_x_y_z_per_TPa": [1.84, 1.84, 5.43], "longitudinal_sound_speed_km_per_s": 4.28, "transverse_sound_speed_km_per_s": 2.03, "mean_sound_speed_km_per_s": 2.29, "debye_temperature_K": 292, "minimum_lattice_thermal_conductivity_W_per_m_K": 0.86}, "ground_state": {"method": "r²SCAN", "program": "dft", "energy_above_hull_meV_per_atom": 40, "magnetic_order": "none"}, "run_times": {"this_property": ["r²SCAN relaxation in a fixed cell for the elastic constants, 4 runs (10 atoms, 5×5×5 k-mesh): from 16 s (5 steps) to 19 s (6 steps) on 16 vCPUs (AMD EPYC), summing to 71 s.", "r²SCAN relaxation in a fixed cell for the elastic constants (10 atoms, 5×5×5 k-mesh, 3 steps): 17 s on 4 vCPUs (AMD EPYC).", "Together these used 20 vCPU-minutes."]}}